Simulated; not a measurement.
{"formula": "YCuO3", "space_group": "Pnma", "property": "surface energy and band edges", "of": {"face": "(0 1 0)", "terminations": ["half a plane of Cu, with O at 0.34 Å beneath it as cut", "half a plane of Cu, with O at 0.34 Å beneath it as cut"]}, "method": {"name": "r²SCAN on a slab, with HSE06 for the band edges that are marked so", "program": "dft", "known_error": "In our tests on ten faces, ionisation energies were on average 0.4 eV off in HSE06 and 0.8 in r²SCAN, and up to 1.1 and 1.7 too low (MgO), and seven faces' affinities 0.3 and 0.4 eV off on average, and up to 0.9 and 1.2; the surface energy is untested."}, "notes": ["The band edges are the crystal's own, and leave out the face's states in the gap, which either side may hold.", "The cut leaves half of one plane on each side, and a face that ends in a whole plane can have very different values.", "The cut breaks 18.6 Cu–O (1.83 to 2.43 Å) and 12.4 Y–O (2.43 Å) bonds per nm², for the two new faces together.", "The slab's two sides end in the same planes, but their atoms may lie differently, so its energy and stress are their means, and any pair of numbers has one for each.", "The slab is bare and stoichiometric. A learned potential (PET-OMat) chose its cut and starting positions, from which r²SCAN relaxed it, with its middle held. A reconstruction may have been missed."], "caution": "Some of these results are doubtful; see the notes after them.", "values": {"mean_surface_energy_J_per_m2": 1.8, "ionisation_energy_eV": [7.32, 7.25], "electron_affinity_eV": [6.86, 6.78], "ionisation_energy_hse06_eV": [8.14, 8.06], "electron_affinity_hse06_eV": [6.5, 6.41], "filled_surface_states_above_valence_top_eV": 0.29, "mean_tensile_surface_stress_averaged_over_directions_N_per_m": 0.3, "outer_atoms_move_out_from_slab_middle_A": [{"Cu": -0.39}, {"Cu": {"least": -0.4, "greatest": -0.23}}]}, "structure": {"cell": {"a": 6.22, "b": 6.959, "c": 5.199}, "sites": [["Y", "4c", 0.1039, 0.25, 0.4757], ["Cu", "4a", 0, 0, 0], ["O", "4c", 0.4555, 0.25, 0.6192], ["O", "8d", 0.155, 0.5495, 0.7074]], "relaxed_in": "r²SCAN", "starting_structure": "a calculated one from the Materials Project", "slab": {"atoms": 120, "thickness_A": 20.9, "surface_cell": {"a": 6.22, "b": 10.4, "gamma": 90.0}}}, "ground_state": {"method": "r²SCAN", "program": "dft", "energy_above_hull_meV_per_atom": 31, "magnetic_order": "none"}, "notes_on_the_results": {"notes": ["Relaxing forms new Cu–O bonds of 1.71 Å in place of severed ones, and doubles the face's cell.", "It moves O atoms by up to 1.6 Å, so the values are of a face that has rearranged, and may no longer end as it was cut.", "Another cut of this face gives 1.8 J/m², as the mean of its two sides.", "Another cut of this face, which the learned potential puts about as low or lower, wasn't calculated to the end or failed a check.", "The remaining notes are on the crystal's structure and ground state.", "Another structure of this formula, one from Alexandria in space group Pbcm, lies 23 meV per atom below the crystal.", "In r²SCAN, a gap as narrow as this crystal's is often half the real one, or less."]}, "run_times": {"this_property": ["The learned potential PET-OMat, first guess at the structure, which DFT may not use (20 atoms): 8 s on 4 vCPUs (AMD EPYC).", "The learned potential PET-OMat, screening and relaxations of candidate slabs, 3 runs (at most 128 atoms): from 2.2 min (1 face) to 6.3 min (13 faces) on 16 vCPUs, summing to 13 min.", "r²SCAN relaxation in a fixed cell, 9 runs (cell with vacuum): from 25 s (40 atoms, 20 k-points, 5 steps) to 4.9 min (120 atoms, 24 k-points, 6 steps) on 16 vCPUs (AMD EPYC), summing to 17 min.", "r²SCAN single point, 18 runs: from 12 s (40 atoms, 75 k-points) to 5.4 min (120 atoms, 54 k-points, cell with vacuum) on 16 vCPUs (AMD EPYC), summing to 28 min.", "r²SCAN single point, 4 runs: from 18 s (20 atoms, 150 k-points) to 42 s (40 atoms, 12 k-points, cell with vacuum) on 4 vCPUs (AMD EPYC), summing to 1.8 min.", "r²SCAN single point with band energies, 3 runs (cell with vacuum): from 71 s (60 atoms, 30 k-points, bands at 22 k-points) to 4.2 min (120 atoms, 15 k-points, bands at 17 k-points) on 16 vCPUs (AMD EPYC), summing to 7.7 min.", "r²SCAN single point with band energies, 2 runs (20 atoms, bands at 1 k-point): 17 s (90 k-points) and 19 s (108 k-points) on 4 vCPUs (AMD EPYC).", "HSE06 single point with band energies (20 atoms, 90 k-points, bands at 2 k-points): 37 s on 16 vCPUs (AMD EPYC).", "HSE06 single point, 4 runs (cell with vacuum): from 1.7 min (40 atoms, 12 k-points) to 16 min (80 atoms, 8 k-points) on 16 vCPUs (AMD EPYC), summing to 27 min.", "Together these used 25 vCPU-hours.", "These runs were for 5 cuts of its faces together."]}}